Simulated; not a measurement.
{"formula": "HgCdSe2", "space_group": "Cm", "property": "surface energy and band edges", "of": {"face": "(1 1 -3)", "terminations": ["HgCdSe2, with HgCdSe2 at 2.16 Å beneath it as cut", "HgCdSe2, with HgCdSe2 at 2.16 Å beneath it as cut"]}, "method": {"name": "r²SCAN+rVV10 on a slab, with HSE06 for the band edges that are marked so", "program": "dft", "known_error": "In our tests on ten faces, ionisation energies were on average 0.4 eV off in HSE06 and 0.8 in r²SCAN, and up to 1.1 and 1.7 too low (MgO), and seven faces' affinities 0.3 and 0.4 eV off on average, and up to 0.9 and 1.2; the surface energy is untested."}, "notes": ["The cut breaks 3.8 Cd–Se (2.64 Å) and 3.8 Hg–Se (2.66 Å) bonds per nm², for the two new faces together.", "The slab's two sides end in the same planes, but their atoms may lie differently, so its energy and stress are their means, and any pair of numbers has one for each.", "The slab is bare and stoichiometric. A learned potential (PET-OMat) chose its cut and starting positions, from which r²SCAN+rVV10 relaxed it, with its middle held. A reconstruction may have been missed.", "The remaining notes are on the crystal's structure and ground state.", "With spin–orbit coupling a gap in r²SCAN+rVV10 is usually too narrow, so it needn't be nearer the real one than the gap without."], "caution": "Some of these results are doubtful; see the notes after them.", "structure": {"cell": {"a": 14.368, "b": 4.334, "c": 7.486, "beta": 100.07}, "sites": [["Hg", "2a", 0, 0, 0], ["Hg", "2a", 0.2498, 0, 0.747], ["Cd", "2a", 0.5001, 0, 0.4979], ["Cd", "2a", 0.7504, 0, 0.2469], ["Se", "2a", 0.1885, 0, 0.0624], ["Se", "2a", 0.4379, 0, 0.8098], ["Se", "2a", 0.6865, 0, 0.5573], ["Se", "2a", 0.9371, 0, 0.3139]], "relaxed_in": "r²SCAN+rVV10", "starting_structure": "a calculated one from the Alexandria database", "slab": {"atoms": 64, "thickness_A": 17.3, "surface_cell": {"a": 7.5, "b": 14.36, "gamma": 100.0}}}, "values": {"mean_surface_energy_J_per_m2": 0.38, "ionisation_energy_eV": [5.71, 5.73], "electron_affinity_eV": [5.57, 5.59], "ionisation_energy_hse06_eV": [5.98, 5.99], "electron_affinity_hse06_eV": [5.34, 5.35], "mean_tensile_surface_stress_averaged_over_directions_N_per_m": 0.3, "outer_atoms_move_out_from_slab_middle_A": [{"Se": 0.22, "Cd": -0.58, "Hg": -0.55}, {"Se": 0.21, "Cd": -0.57, "Hg": -0.58}]}, "ground_state": {"method": "r²SCAN+rVV10", "program": "dft", "energy_above_hull_meV_per_atom": 17, "magnetic_order": "none"}, "notes_on_the_results": {"notes": ["The values leave out spin–orbit coupling, which takes the crystal's gap from 0.14 to 0.00 eV, and can move both band edges. If it inverts the bands, the real face may have states that cross the gap.", "The remaining notes are on the crystal's structure and ground state.", "In r²SCAN+rVV10, a gap as narrow as this crystal's is often half the real one, or less."]}, "run_times": {"this_property": ["The learned potential PET-OMat, first guess at the structure, which DFT may not use (8 atoms): 9 s on 4 vCPUs (AMD EPYC).", "The learned potential PET-OMat, screening and relaxations of candidate slabs, 5 runs (at most 128 atoms): from 26 s (1 face) to 5.5 min (16 faces) on 16 vCPUs, summing to 8.1 min.", "r²SCAN+rVV10 relaxation in a fixed cell, 8 runs (6 k-points, cell with vacuum): from 43 s (40 atoms, 4 steps) to 2.7 min (64 atoms, 7 steps) on 16 vCPUs (AMD EPYC), summing to 13 min.", "r²SCAN+rVV10 single point, 31 runs: from 11 s (8 atoms, 128 k-points) to 4.8 min (48 atoms, 56 k-points, cell with vacuum) on 16 vCPUs (AMD EPYC), summing to 39 min.", "r²SCAN+rVV10 single point, 3 runs (8 atoms): from 29 s (126 k-points) to 38 s (128 k-points) on 4 vCPUs (AMD EPYC), summing to 98 s.", "r²SCAN+rVV10 single point with band energies, 4 runs (64 atoms, cell with vacuum): from 3.2 min (8 k-points, bands at 17 k-points) to 4.0 min (14 k-points, bands at 15 k-points) on 16 vCPUs (AMD EPYC), summing to 14 min.", "r²SCAN+rVV10 single point with band energies, 2 runs (8 atoms, bands at 1 k-point): 14 s (72 k-points) and 14 s (80 k-points) on 4 vCPUs (AMD EPYC).", "HSE06 single point, 5 runs: from 26 s (8 atoms, 72 k-points) to 6.2 min (40 atoms, 6 k-points, cell with vacuum) on 16 vCPUs (AMD EPYC), summing to 18 min.", "HSE06 single point with band energies (8 atoms, 72 k-points, bands at 5 k-points): 56 s on 16 vCPUs (AMD EPYC).", "Together these used 25 vCPU-hours.", "These runs were for 8 cuts of its faces together."]}}